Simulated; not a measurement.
{"formula": "BaZn(CO3)F2", "space_group": "P6_3/m", "property": "lattice thermal conductivity", "of": {"temperature_K": 600}, "method": {"name": "the phonons' Boltzmann equation with three-phonon, four-phonon and isotope scattering, and wave-like tunnelling between branches, on forces from r²SCAN", "program": "The DFT code, phono3py 4.13 and FourPhonon 1.3, with our own scripts for the force constants", "known_error": "In our tests near 300 K, some in PBEsol, crystals that were too anharmonic for this method or had imaginary modes came out at 0.3 to 4 times the measured value."}, "notes": ["Wavevectors q are in the reciprocal axes of the conventional cell.", "The remaining notes are on the crystal's structure and ground state.", "The gap in r²SCAN is typically 20 to 30% too narrow, by our tests."], "caution": "Some of these results are doubtful; see the notes after them.", "values": {"conductivity_W_per_m_K": null}, "structure": {"cell": {"a": 4.853, "c": 9.812}, "sites": [["Ba", "2b", 0, 0, 0], ["Zn", "2c", "1/3", "2/3", 0.25], ["C", "2d", "2/3", "1/3", 0.25], ["O", "6h", 0.3777, 0.1036, 0.25], ["F", "4f", "1/3", "2/3", 0.0456]], "relaxed_in": "r²SCAN", "starting_structure": "a measured one from the Crystallography Open Database"}, "ground_state": {"method": "r²SCAN", "program": "dft", "energy_above_hull_meV_per_atom": 0, "magnetic_order": "none"}, "notes_on_the_results": {"notes": ["The conductivity isn't settled, since at 600 K the calculated widths of its phonons are on average 9.6% of their frequencies, and we trust this perturbation theory only up to 8%. Without four-phonon scattering, whose calculated rates are unsure once they are so high, the mean width would be 6.1%. The fitted force constants give no imaginary phonon.", "The solution itself came to 1.12 W/(m K), as a mean over directions. That and the figures below may be far off, and count as no values. In our tests, crystals that were too anharmonic mostly came out at 0.4 to 0.9 times their measured conductivities, but CuI at 4 times. The force constants were fitted to the forces in 84 randomly displaced supercells, with Born charges found by perturbation theory with r²SCAN.", "By direction, the solution came to 1.12 W/(m K) in the plane of a and b, and 1.13 along c.", "The heat capacity is 2.92 MJ/(m³ K). In displacements as large as classical thermal motion's, the cubic forces are 22% of the harmonic ones. The strongest bonds set that figure, which says little of a loosely held atom. Over all the modes, most of which carry little heat, the phonons' widths are on average 9.6% of their frequencies, and would be 6.1% without four-phonon scattering. Four-phonon collisions make 20% of the scattering of those that carry the heat.", "Half of the heat is carried by phonons below 52 cm⁻¹, and nine tenths below 289, in a spectrum that reaches 1538 and whose widest gap runs from 1102 to 1455. Half is carried by free paths of over 5.0 nm, in modes that hold 0.83% of the heat capacity. Half is carried by phonons that are faster than 2.4 km/s, and half by those that live longer than 1.9 ps. These medians follow whichever modes still carry the heat, so more scattering can raise them.", "By frequency, in steps of 50 cm⁻¹ from zero, the shares of the heat are 45, 31, 6, 2, 3, 4 and 4%, with 5% above 350. By branch, counted from the lowest at each wavevector, the first 6 carry 26, 19, 15, 3, 10 and 3%, and the other 42 together 24%.", "These are the 8 modes with the largest shares of the heat on this mesh of 405 wavevectors, each with its number of equivalent wavevectors, its frequency, speed and lifetime, and their joint share: branch 1 at q = (1/9, 0, 0), ×6, 23 cm⁻¹, 2.5 km/s, 11 ps, 6.0%; branch 3 at q = (1/9, 0, 1/5), ×12, 52 cm⁻¹, 4.4 km/s, 1.9 ps, 4.8%; branch 3 at q = (1/9, 0, 0), ×6, 46 cm⁻¹, 4.7 km/s, 2.4 ps, 4.4%; branch 1 at q = (1/9, 0, 1/5), ×12, 28 cm⁻¹, 2.4 km/s, 5.8 ps, 4.3%; branch 2 at q = (1/9, 0, 1/5), ×12, 29 cm⁻¹, 2.5 km/s, 4.3 ps, 3.6%; branch 1 at q = (0, 0, 1/5), ×2, 18 cm⁻¹, 2.6 km/s, 25 ps, 3.5%; branch 2 at q = (0, 0, 1/5), ×2, 18 cm⁻¹, 2.6 km/s, 25 ps, 3.5%; branch 3 at q = (0, 0, 1/5), ×2, 27 cm⁻¹, 3.9 km/s, 10 ps, 3.4%. The modes nearest Γ also stand for the longer waves that the mesh misses, so their shares, and those of the lowest frequencies, depend on the mesh. The four-phonon rates are sampled at random, so the lifetime and share of a mode that is scattered mostly that way can be far off.", "It would be 26% higher without four-phonon scattering, 1% higher with one isotope of each element, and the same by relaxation times. Tunnelling between modes gives 35% of it, or 0.39 W/(m K), which is left out of the shares of the heat above. Our own correction for the longest sound waves, which phono3py's mesh samples poorly, gives 10% of the conductivity. In grains of 100 nm, whose walls scatter every phonon, it is 1.04 W/(m K), or 93% as much. Of the heat in those grains, tunnelling aside, half is carried below 57 cm⁻¹ and nine tenths below 297, and the lowest three branches carry 56%. With the bulk crystal's tunnelling, the conductivity within such a grain is 1.06 W/(m K) along a, 1.06 along b and 1.01 along c. Tunnelling isn't calculated again for the mean values without four-phonon scattering, with one isotope of each element and in grains, but is held at 0.39 W/(m K).", "By the fitted force constants, the lowest optical mode at Γ is 69 cm⁻¹, moving the atoms mostly perpendicular to c, with 94% of its kinetic energy on Ba; and the lowest mode of the waves that double the cell, at A, is 43 cm⁻¹, moving the atoms mostly perpendicular to c, with 54% of its kinetic energy on Ba, 19% on Zn, 13% on O and 10% on F.", "At 600 K its phonons are strongly damped. Heat then also shifts their frequencies, which is left out, and can change the value by a third or more.", "A separate calculation of its harmonic spectrum, by frozen waves, found no imaginary mode at its own wavevectors."]}, "run_times": {"this_property": ["Drawing of randomly displaced supercells: 2 s on 4 vCPUs (Intel Xeon).", "r²SCAN single point, 72 runs: from 8 s (64 atoms, 6 k-points) to 21 s (80 atoms, 6 k-points) on 16 vCPUs, summing to 14 min.", "r²SCAN single point, 16 runs (48 atoms): from 16 s (6 k-points) to 22 s (2×2×2 k-mesh) on 4 vCPUs (AMD EPYC), summing to 5.2 min.", "r²SCAN DFPT permittivity and Born charges with their ground state (16 atoms, 75 k-points, further k-points of its own for the field's response): 8 s on 16 vCPUs (AMD EPYC).", "phono3py and FourPhonon, phonon Boltzmann transport with three-phonon scattering and randomly sampled four-phonon processes, after a fit of force constants to given forces (16 atoms, 405 three-phonon q-points): 2.7 min on 16 vCPUs (Intel Xeon).", "Together these used 4.9 vCPU-hours."]}}